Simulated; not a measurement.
{"material": "GaN with Sr on 8.33% of the cation sites and Ti on 8.33% of the cation sites, stress-free", "series": ["GaN with 4 X on cation sites and 4 Ti on cation sites, in a cell of 48 formula units, stress-free: the element X changes", "GaN with n Sr on cation sites and n Ti on cation sites, in a cell of 48 formula units, stress-free: the number n changes", "GaN with 4 Sr on cation sites and 4 X on cation sites, in a cell of 48 formula units, stress-free: the element X changes"], "method": "Plane-wave PAW DFT in our DFT code, with static nuclei, in a neutral periodic cell of 48 formula units, Ga40Sr4Ti4N48. Structures were searched with the learned potential PET-MAD, which also proposed the steps, and relaxed on r²SCAN+rVV10's forces at the k-point (¼, ¼, ¼). Values in r²SCAN, PBEsol and LDA are each relaxed again in that functional, on its own lattice, and HSE06's are single points on the r²SCAN+rVV10 structures. Energies, gaps and charges are taken on four k-points that include Γ, after a search for lower electronic states, which also tries spin in the main method, and in the others if the gap is narrow. A gap is between the last filled and the first empty level there, a defect's included. The smooth cutoff is centred at 570 eV, or 510 eV in HSE06. The cell's size and c/a are free, and it keeps its hexagonal or cubic shape. The cations are in one fixed quasi-random arrangement. Coordinations are Hoppe's effective ones, with their weighted bond lengths. The layered structure is the wurtzite's own cell, relaxed with each column's mean buckling held at zero, so it needn't be a minimum. Rock salt and zinc blende have a quasi-random arrangement of their own. Two cells' levels are lined up by the mean electrostatic potential at their N atoms. There is no vibrational, surface or interface energy.", "known_errors": ["The checks against measurements give mean differences, for r²SCAN+rVV10 unless another method is named. Our marks were set beforehand. A value's is in brackets, and changes between compositions or stresses have to be within 50% of their size, with 80% going the right way.", "The lattice constant a, against AlScN and GaScN films: 0.8% off on 13 values (mark 1%); the changes are 31% off; 9 of 9 go the right way. This met our marks.", "The ratio c/a, against AlScN, AlBN, GaScN and ZnMgO films: 0.9% off on 20 values (mark 1.5%); the changes are 33% off; 12 of 12 go the right way. This met our marks.", "The HSE06 gap, against AlScN, AlBN, AlYN and ZnMgO films: 12% off on 13 values (mark 10%); the changes are 39% off; 7 of 8 go the right way. This missed our marks.", "The dopant's share past which rock salt is lower than wurtzite, against where it first appears in films: 33% off on 4 values (mark 25%). This missed our marks. It's 49% against 35 to 40% in AlScN, 37% against 58% in ZnMgO, and 19% against 30% in AlCrN.", "Other dopants weren't checked, nor the effects of vacancies or strain.", "VASP's r²SCAN+rVV10 differs by 1% on 7 energies (of 339 meV per formula unit on average).", "In undoped crystals, on 33 energies (of 350 meV per formula unit on average), the differences from the RPA are 3% for r²SCAN+rVV10, 5% for r²SCAN, 9% for PBEsol, 6% for LDA and 4% for HSE06.", "A doped cell's stress-free phases are searched twice, the second time harder. So a lower form may remain.", "Another quasi-random arrangement of the dopants changed 36 energies between phases by 5% on average, and 27 meV per formula unit at most."], "energy_over_the_wurtzite_phase_meV_per_formula_unit": {"layered hexagonal (held flat)": {"r²SCAN+rVV10": 395.1, "r²SCAN": 402.4, "PBEsol": 364.3, "LDA": 376.2, "HSE06": 401.1, "methods_agree_on_the_sign": "yes"}, "zinc blende": {"r²SCAN+rVV10": 16.8, "r²SCAN": 16.8, "PBEsol": 13.4, "LDA": 12.9, "HSE06": 20.1, "methods_agree_on_the_sign": "yes"}}, "lowest_of_these": {"r²SCAN+rVV10": "wurtzite", "r²SCAN": "wurtzite", "PBEsol": "wurtzite", "LDA": "wurtzite", "HSE06": "wurtzite"}, "changes": {"from": "GaN, stress-free", "the layered hexagonal (held flat) phase's energy over the wurtzite phase's, in meV per formula unit": {"r²SCAN+rVV10": -95.1, "r²SCAN": -93.0, "PBEsol": -103.8, "LDA": -110.8, "HSE06": -88.6, "methods_agree_on_the_sign": "yes"}, "the zinc blende phase's energy over the wurtzite phase's, in meV per formula unit": {"r²SCAN+rVV10": 3.1, "r²SCAN": 2.8, "PBEsol": 1.8, "LDA": 2.1, "HSE06": 1.2, "methods_agree_on_the_sign": "too close to tell"}, "the wurtzite phase's gap, in eV": {"r²SCAN+rVV10": -0.51, "r²SCAN": -0.5, "PBEsol": -0.43, "LDA": -0.56, "HSE06": -0.48, "methods_agree_on_the_sign": "yes"}, "the wurtzite phase's last filled and first empty levels, in eV": {"HSE06": [0.21, -0.28]}}, "phases": {"wurtzite": {"search": "PET-MAD relaxed 51 starts, of which 51 kept this phase, and r²SCAN+rVV10 refined 2.", "r²SCAN+rVV10": {"a_A": 3.253, "c_A": 5.237, "c_over_a": 1.61, "mean_u": 0.3799, "least_and_most_buckling_of_a_column_A": [0.34, 0.73], "volume_per_cation_site_A3": 23.99, "by_element": {"Ga": {"coordination": 3.9, "bond_A": 1.952, "bader_charge_e": 1.65}, "Sr": {"coordination": 4.0, "bond_A": 2.384, "bader_charge_e": 1.45}, "Ti": {"coordination": 4.0, "bond_A": 1.951, "bader_charge_e": 2.05}, "N": {"coordination": 3.7, "bond_A": 1.955, "bader_charge_e": -1.66}}}, "r²SCAN": {"a_A": 3.261, "c_A": 5.249}, "PBEsol": {"a_A": 3.256, "c_A": 5.241}, "LDA": {"a_A": 3.226, "c_A": 5.194}, "gap_eV": {"r²SCAN+rVV10": 1.86, "r²SCAN": 1.86, "PBEsol": 1.46, "LDA": 1.57, "HSE06": 2.78}}, "layered hexagonal (held flat)": {"r²SCAN+rVV10": {"a_A": 3.399, "c_A": 4.681, "c_over_a": 1.377, "mean_u": 0.5, "least_and_most_buckling_of_a_column_A": [0.0, 0.0], "volume_per_cation_site_A3": 23.42, "by_element": {"Ga": {"coordination": 3.7, "bond_A": 1.966, "bader_charge_e": 1.67}, "Sr": {"coordination": 4.7, "bond_A": 2.355, "bader_charge_e": 1.41}, "Ti": {"coordination": 4.5, "bond_A": 1.999, "bader_charge_e": 2.07}, "N": {"coordination": 3.5, "bond_A": 1.974, "bader_charge_e": -1.68}}}, "r²SCAN": {"a_A": 3.401, "c_A": 4.722}, "PBEsol": {"a_A": 3.406, "c_A": 4.676}, "LDA": {"a_A": 3.376, "c_A": 4.629}, "gap_eV": {"r²SCAN+rVV10": 1.63, "r²SCAN": 1.6, "PBEsol": 1.25, "LDA": 1.45, "HSE06": 2.39}, "last_filled_and_first_empty_levels'_shifts_from_the_wurtzite_phase_eV": {"HSE06": [0.28, -0.11]}}, "rock salt": {"search": "PET-MAD relaxed 27 starts, of which 0 kept this phase, and r²SCAN+rVV10 refined 2.", "not_found": "In r²SCAN+rVV10 it distorted past our own limit of 0.40 Å rms. It ended 0.77 Å rms from that lattice's sites. That end lies at +515.7 meV per formula unit from the wurtzite phase."}, "zinc blende": {"search": "PET-MAD relaxed 51 starts, of which 51 kept this phase, and r²SCAN+rVV10 refined 2.", "r²SCAN+rVV10": {"a_A": 4.58, "volume_per_cation_site_A3": 24.01, "by_element": {"Ga": {"coordination": 4.0, "bond_A": 1.955, "bader_charge_e": 1.63}, "Ti": {"coordination": 3.9, "bond_A": 1.928, "bader_charge_e": 2.02}, "Sr": {"coordination": 4.0, "bond_A": 2.374, "bader_charge_e": 1.44}, "N": {"coordination": 3.7, "bond_A": 1.955, "bader_charge_e": -1.65}}}, "r²SCAN": {"a_A": 4.59}, "PBEsol": {"a_A": 4.585}, "LDA": {"a_A": 4.542}, "gap_eV": {"r²SCAN+rVV10": 1.65, "r²SCAN": 1.65, "PBEsol": 1.25, "LDA": 1.43, "HSE06": 2.53}, "last_filled_and_first_empty_levels'_shifts_from_the_wurtzite_phase_eV": {"HSE06": [0.15, -0.1]}}}, "r²SCAN+rVV10_structure_of_the_wurtzite_phase": {"cell_A": [[9.758, 0.0, 0.0], [0.0, 11.268, 0.0], [0.0, 0.0, 10.474]], "fractional_positions": {"Ga": "0.9995 0.9991 0.0000; 0.1644 0.2475 0.9950; 0.0004 0.1648 0.2486; 0.1577 0.4074 0.2534; 0.9980 0.9988 0.5012; 0.1633 0.2555 0.4996; 0.9968 0.1669 0.7477; 0.1624 0.4104 0.7438; 0.0054 0.5009 0.9958; 0.1585 0.7539 0.0115; 0.9968 0.6659 0.2573; 0.1603 0.9205 0.2512; 0.9961 0.5017 0.5053; 0.1575 0.7525 0.4990; 0.9989 0.6681 0.7481; 0.1576 0.9163 0.7567; 0.3300 0.9938 0.9971; 0.4998 0.2586 0.0045; 0.3314 0.1723 0.2418; 0.5038 0.4094 0.2544; 0.5008 0.2502 0.4925; 0.3320 0.1561 0.7555; 0.3269 0.4941 0.0230; 0.5034 0.7456 0.0099; 0.5065 0.9228 0.2568; 0.5070 0.7500 0.4970; 0.4986 0.9109 0.7500; 0.8320 0.2587 0.9915; 0.6684 0.1635 0.2559; 0.6714 0.9968 0.5053; 0.8361 0.2473 0.4986; 0.6666 0.1669 0.7382; 0.8382 0.4195 0.7494; 0.6680 0.5022 0.0012; 0.8406 0.7478 0.9965; 0.8343 0.9209 0.2580; 0.6767 0.5024 0.4999; 0.8375 0.7529 0.5036; 0.6766 0.6716 0.7461; 0.8425 0.9138 0.7480", "Sr": "0.3329 0.0138 0.5001; 0.5026 0.4038 0.7484; 0.3317 0.6655 0.7725; 0.6646 0.0097 0.9827", "Ti": "0.3291 0.6678 0.2312; 0.3268 0.4976 0.4780; 0.8368 0.4147 0.2471; 0.6729 0.6686 0.2512", "N": "0.9960 0.0024 0.1873; 0.1607 0.2493 0.1811; 0.0011 0.1660 0.4364; 0.1495 0.4183 0.4356; 0.9999 0.0056 0.6878; 0.1656 0.2447 0.6893; 0.9952 0.1675 0.9369; 0.1704 0.4158 0.9375; 0.9992 0.4997 0.1875; 0.1572 0.7510 0.1990; 0.9943 0.6618 0.4406; 0.1394 0.9059 0.4284; 0.0025 0.4994 0.6914; 0.1432 0.7620 0.6806; 0.0063 0.6629 0.9397; 0.1620 0.9148 0.9482; 0.3337 0.9999 0.1932; 0.5063 0.2473 0.1905; 0.3292 0.2122 0.4165; 0.5126 0.4212 0.4425; 0.3268 0.9910 0.7235; 0.4928 0.2085 0.6668; 0.3357 0.1680 0.9451; 0.4947 0.4276 0.9777; 0.3286 0.4930 0.2167; 0.5078 0.7501 0.2006; 0.3320 0.6708 0.4275; 0.5255 0.9051 0.4350; 0.3045 0.4873 0.6468; 0.5250 0.7556 0.6766; 0.3282 0.6627 0.0121; 0.4718 0.8915 0.9333; 0.6716 0.0014 0.2082; 0.8331 0.2526 0.1866; 0.6707 0.1664 0.4411; 0.8370 0.4138 0.4302; 0.6730 0.9971 0.6986; 0.8350 0.2546 0.6840; 0.6622 0.2136 0.9159; 0.8376 0.4252 0.9404; 0.6723 0.5014 0.1958; 0.8348 0.7508 0.1904; 0.6760 0.6650 0.4311; 0.8353 0.9162 0.4446; 0.6962 0.5142 0.6790; 0.8387 0.7513 0.6881; 0.6689 0.6664 0.9418; 0.8618 0.9007 0.9292"}}, "run_times": ["one phase's search with PET-MAD, and its r²SCAN+rVV10 relaxations in our DFT code, 6 runs (96 atoms): 173 to 1,076 s each on 8 vCPUs (AMD EPYC, Intel Xeon).", "one route's r²SCAN+rVV10 relaxations and elastic bands in our DFT code, with starts and steps from PET-MAD (96 atoms): 1,342 s on 8 vCPUs (Intel Xeon).", "r²SCAN+rVV10 single points in our DFT code, with a search for lower electronic states and Bader charges (96 atoms): 1,894 s on 8 vCPUs (Intel Xeon).", "the phases, bands and saddle relaxed again in r²SCAN, in our DFT code, with steps from PET-MAD (96 atoms): 617 s on 8 vCPUs (Intel Xeon).", "r²SCAN single points in our DFT code, with a search for lower electronic states (96 atoms): 607 s on 8 vCPUs (Intel Xeon).", "the phases, bands and saddle relaxed again in PBEsol, in our DFT code, with steps from PET-MAD (96 atoms): 491 s on 8 vCPUs (Intel Xeon).", "PBEsol single points in our DFT code, with a search for lower electronic states (96 atoms): 99 s on 8 vCPUs (Intel Xeon).", "the phases, bands and saddle relaxed again in LDA, in our DFT code, with steps from PET-MAD (96 atoms): 745 s on 8 vCPUs (Intel Xeon).", "LDA single points in our DFT code, with a search for lower electronic states (96 atoms): 167 s on 8 vCPUs (Intel Xeon).", "HSE06 single points in our DFT code, with a search for lower electronic states (96 atoms): 44 s on one H100."]}